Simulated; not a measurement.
{"formula": "MgZr3", "space_group": "Pmmn", "property": "plasma frequency and Fermi velocity", "method": {"name": "r²SCAN", "program": "The DFT code and BoltzTraP2 26.3.1", "known_error": "In our tests on 28 metals, its plasma frequencies missed the measured ones by 13% in the median and were mostly too high, most of all in the magnets Fe and FeSn, at 1.7 and 2.6 times the measured."}, "notes": ["BoltzTraP2 interpolated the bands from 3432 irreducible k-points. The sums over the Fermi surface are at 300 K, without spin–orbit coupling. The plasma frequency is Drude's, unscreened. All electrons are taken to have one mean free path λ, which isn't calculated. Correlations that make electrons heavier are left out."], "caution": "The crystal's structure or ground state is in some doubt; see the notes after the results.", "values": {"plasma_frequency_eV": 2.19, "rms_fermi_velocity_1e5_m_per_s": 2.27, "resistivity_times_mean_free_path_1e-16_ohm_m2": 25.2, "lowest_plasma_frequency_eV": 2.05, "highest_plasma_frequency_eV": 2.42, "resistivity_times_mean_free_path_along_best_axis_1e-16_ohm_m2": 21.9, "resistivity_times_mean_free_path_along_worst_axis_1e-16_ohm_m2": 28.0}, "structure": {"origin_choice": 2, "cell": {"a": 5.186, "b": 6.271, "c": 5.59}, "sites": [["Mg", "2a", 0.25, 0.25, 0.163], ["Zr", "2b", 0.25, 0.75, 0.1548], ["Zr", "4e", 0.25, 0.5021, 0.6598]], "relaxed_in": "r²SCAN", "starting_structure": "a calculated one from the Open Quantum Materials Database"}, "ground_state": {"method": "r²SCAN", "program": "dft", "energy_above_hull_meV_per_atom": 63, "magnetic_order": "none"}, "notes_on_the_results": {"notes": ["The plasma frequency is 2.42 eV along a, 2.08 along c and 2.05 along b, with a root mean square of 2.19. On their own k-mesh, these sums have 0.81 states per eV and atom at the Fermi level.", "The resistivity times λ is 21.9 × 10⁻¹⁶ Ω m² along a, 26.5 along c and 28.0 along b, with a harmonic mean of 25.2.", "The remaining notes are on the crystal's structure and ground state.", "Another structure of this formula, one from Alexandria in space group P4/mmm, lies 29 meV per atom below the crystal."]}, "run_times": {"this_property": ["r²SCAN single point with band energies (8 atoms, 240 k-points, bands at 84 k-points): 30 s on 4 vCPUs (Intel Xeon).", "r²SCAN single point with band energies, 9 runs (8 atoms, 240 k-points): from 6 s (bands at 320 k-points) to 32 s (bands at 1,716 k-points) on 16 vCPUs, summing to 2.8 min.", "BoltzTraP2, band interpolation and Boltzmann transport, 4 runs (8 atoms, 10 bands): from 4 s (200 irreducible k-points) to 10 s (1,287 irreducible k-points) on 4 vCPUs (Intel Xeon), summing to 25 s.", "BoltzTraP2, band interpolation and Boltzmann transport (8 atoms, 10 bands, 3,432 irreducible k-points): 41 s on 32 vCPUs (Intel Xeon).", "Together these used 70 vCPU-minutes."]}}